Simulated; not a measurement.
{"material": "amorphous SiO₂/largely crystalline HfO₂ with an oxide layer of 75% Sm and 25% Al", "family": "dipole layers between amorphous silica and largely crystalline hafnia", "design": {"dopant": "Sm", "codopant": "Al", "share": 25}, "added_cations_1e14_per_cm2": {"Al": 1.81, "Sm": 5.44}, "method": "Learned potentials made this structure. NEP89 quenched the two films, and PET-MAD relaxed them, and then, with every mass set to 25 u, melted the middle of the stack at 5000 K, held it at 3200 K for 4.5 ps, cooled it to 1400 K in 9 ps and then to 100 K, and relaxed it. r²SCAN in our DFT code at 500 eV (PAW, Γ point, dipole correction) then relaxed it for up to 12 steps, towards 0.12 eV/Å. Atoms tagged 0 stayed where the potentials put them, and those tagged 2 moved as one body. The undoped stacks' and crystalline oxides' values were calculated beforehand in our DFT code, with the same PAW files. A threshold shift is the vacuum step of a blank, which is the same stack with a layer of HfO₂, less this stack's. The learned potential is poor for open 4f shells, so it melted Y in place of Sm, and only the DFT relaxation tells the two apart. There Sm is trivalent, with its 4f electrons held in the core, so their levels are left out of the gap.", "check_against_measurements": "This method missed its check: for six elements, differences between mean shifts were 0.32 V off, where 0.25 was allowed and predicting no change gives 0.44. That supports a large change's direction, and not its size. The other quantities are unchecked. Measured with Al alone, in other stacks: +40 mV for each 10¹⁴/cm² (Suarez-Segovia et al., IEEE Electron Device Letters), and +0.12 V for 0.56 nm of its oxide (Zheng et al., IEEE Transactions on Electron Devices, 2022). No measured shift was compared for Sm.", "limits": "There is no silicon channel, gate metal or fixed charge, and the layer was put at the interface by hand. The potentials have no explicit long-range electrostatics. PET-MAD's energies favour large dipoles more than r²SCAN's do, so it probably exaggerates differences between layers. The slab's free faces can set its gap. The melt's height is fixed by an assumed volume for each oxide, which the added thickness mostly repeats.", "note": "This is one small glass. Its step scatters from glass to glass by 0.6 to 1.2 V, depending on the layer, so only the mean of many is a prediction. A state's shares are as our DFT code divides it among the atoms, and another division would give other shares.", "caution": "Some of these results are doubtful; see the notes after them.", "zero_of_the_shifts": "The blank only adds HfO₂ to HfO₂, which should shift nothing, yet its vacuum step lies 0.26 ± 0.05 V from that of the stack with no layer, for an unknown cause. So the zero of these shifts is unsure by about that much, and those from the blank were mostly more negative than the measured ones.", "threshold_shift_of_all_cells_V": {"mean": -0.41, "standard_error": 0.08, "cells": 128, "mean_from_the_stack_with_no_layer": -0.145}, "r2SCAN": {"vacuum_step_hafnia_less_silica_eV": -1.49, "slab_gap_eV": 4.088, "highest_filled_state_shares": {"O": 0.94, "Si": 0.02, "Hf": 0.03, "Sm": 0.0, "Al": 0.01}, "lowest_empty_state_shares": {"O": 0.4, "Si": 0.0, "Hf": 0.6, "Sm": 0.0, "Al": 0.0}, "threshold_shift_V": -0.212, "largest_force_left_eV_per_angstrom": 0.714, "dopants": {"Al": {"effective_coordination_number": 3.94, "oxygen_bond_angstrom": 1.749, "share_of_its_oxygens_on_Si": 0.62, "share_of_its_oxygens_on_Hf": 0.38}, "Sm": {"effective_coordination_number": 5.35, "oxygen_bond_angstrom": 2.351, "share_of_its_oxygens_on_Si": 0.67, "share_of_its_oxygens_on_Hf": 0.44}}, "Si_O_Si_bridges": 36, "oxygens_on_one_Si": 24, "O_O_bonds": 0}, "structure_from_the_learned_potentials": {"cell_angstrom": [10.5, 10.5, 29.0], "elements": "O O O O O Si Si Si Si O Si Si O O O O O O O O Si Si O O Si Si O O O O Si O O Si Si O O Si O O Si Si Si Si O Si O O O O O O Si Si O O O Si O O O O O Si O O O O O Si O O Hf O Hf Hf Hf Hf O O O O O O O O O O O Hf O O O O O O O O O O O O O O Hf Hf Hf O O O O O Hf Hf Hf O O O O O Hf Hf Hf Hf Hf Hf O Hf O Hf Hf O O O O O Hf Hf O O Hf O O O O Sm Al O Sm Sm O O Sm O O O O Sm Sm O O O O Al", "tags": "01101001111001001110010101100011110000111111101110000111000000000011100122111121112121122122212112121221121221212121121212212222112211112122211211111111111111111111", "positions_angstrom": [[1.5, 6.109, 8.612], [1.208, 10.223, 11.531], [10.128, 9.196, 13.875], [9.453, 1.032, 5.285], [8.791, 1.035, 14.25], [4.208, 8.184, 6.29], [9.647, 2.476, 6.08], [7.891, 4.594, 11.8], [1.769, 8.838, 10.765], [3.17, 9.359, 10.059], [8.174, 4.785, 9.434], [3.072, 6.487, 8.478], [7.533, 4.379, 7.981], [3.521, 6.474, 17.204], [8.498, 3.562, 5.666], [2.8, 2.696, 7.604], [2.103, 1.571, 9.813], [0.486, 2.339, 11.817], [6.775, 4.28, 12.875], [9.347, 2.106, 7.643], [7.524, 4.675, 6.395], [2.419, 7.493, 16.618], [7.769, 8.031, 7.724], [0.554, 0.101, 16.019], [6.704, 9.218, 7.753], [0.13, 6.811, 8.937], [9.384, 4.648, 12.366], [3.265, 4.152, 5.52], [8.193, 6.123, 6.01], [9.105, 8.671, 5.484], [1.666, 1.328, 11.332], [2.651, 1.218, 15.313], [9.18, 0.612, 9.777], [4.336, 0.657, 12.623], [9.963, 10.041, 5.796], [0.976, 9.902, 5.277], [5.645, 8.907, 6.568], [2.952, 1.328, 8.468], [2.958, 1.489, 12.296], [5.101, 0.268, 11.229], [8.513, 5.149, 16.692], [2.867, 6.272, 11.578], [8.691, 9.922, 13.86], [1.395, 1.435, 16.287], [9.586, 5.616, 9.351], [2.338, 2.895, 6.047], [3.899, 9.773, 13.347], [3.517, 6.546, 10.065], [7.396, 5.652, 10.607], [3.351, 7.867, 7.643], [0.69, 3.065, 5.915], [9.98, 10.101, 7.418], [4.397, 5.188, 6.158], [4.655, 10.058, 9.82], [5.815, 9.147, 9.163], [6.068, 2.986, 16.303], [5.934, 4.643, 5.955], [2.359, 10.478, 5.892], [3.961, 5.355, 7.726], [3.424, 9.337, 5.47], [2.252, 0.192, 7.524], [2.692, 1.472, 5.297], [4.458, 0.77, 8.732], [8.807, 7.499, 6.617], [10.143, 7.243, 7.48], [4.354, 6.725, 5.543], [0.587, 8.119, 9.867], [9.548, 1.613, 17.92], [8.167, 3.436, 10.488], [9.003, 0.622, 8.2], [7.481, 0.161, 7.77], [1.346, 6.539, 15.886], [4.012, 4.944, 23.294], [5.162, 3.194, 23.719], [5.585, 10.206, 18.306], [5.663, 3.205, 18.417], [8.21, 8.406, 19.54], [0.292, 3.238, 18.396], [10.412, 3.203, 23.723], [4.828, 5.061, 18.7], [2.201, 6.68, 20.013], [4.132, 3.093, 19.87], [2.72, 3.201, 23.67], [5.344, 10.456, 16.196], [5.483, 4.945, 21.905], [6.966, 1.357, 18.113], [9.287, 8.65, 17.71], [5.482, 8.446, 21.903], [10.409, 10.202, 23.718], [4.582, 1.837, 15.632], [7.967, 10.201, 23.669], [8.009, 8.45, 21.711], [5.483, 1.448, 21.9], [4.37, 1.626, 17.86], [2.717, 10.198, 23.666], [1.643, 10.17, 20.025], [3.968, 5.992, 12.736], [2.761, 1.453, 21.711], [9.659, 4.881, 17.864], [2.76, 8.452, 21.706], [9.306, 10.191, 19.849], [5.159, 10.197, 23.716], [5.157, 6.695, 23.718], [4.636, 8.29, 18.598], [8.348, 5.18, 19.662], [1.348, 10.203, 22.193], [2.994, 1.485, 19.577], [8.01, 4.949, 21.714], [10.408, 6.699, 23.719], [6.829, 6.721, 19.944], [7.966, 6.703, 23.669], [5.174, 1.524, 13.711], [6.601, 3.197, 22.193], [8.312, 1.451, 19.639], [1.351, 3.203, 22.195], [1.883, 8.482, 17.842], [9.378, 3.281, 19.865], [8.012, 1.452, 21.712], [6.797, 10.09, 19.982], [7.969, 3.2, 23.67], [5.518, 6.691, 17.69], [4.01, 8.446, 23.292], [9.26, 8.45, 23.297], [2.968, 4.852, 19.528], [6.597, 6.697, 22.194], [9.263, 4.949, 23.298], [2.716, 6.702, 23.662], [4.015, 1.447, 23.294], [3.055, 8.497, 15.494], [1.888, 4.597, 15.697], [6.598, 10.198, 22.193], [0.232, 8.452, 21.907], [6.872, 3.206, 20.008], [1.576, 3.169, 20.048], [1.194, 4.275, 13.974], [4.132, 10.358, 19.722], [9.264, 1.452, 23.298], [2.924, 8.554, 19.628], [0.233, 1.456, 21.907], [2.761, 4.947, 21.709], [1.346, 6.701, 22.19], [7.7, 9.167, 15.006], [0.692, 2.895, 16.213], [0.232, 4.951, 21.905], [8.546, 3.944, 15.68], [8.761, 1.4, 11.634], [0.576, 4.198, 12.377], [8.503, 6.578, 16.018], [1.666, 9.62, 14.173], [5.234, 8.818, 14.826], [3.738, 3.844, 15.342], [9.39, 6.805, 19.844], [0.264, 10.055, 18.219], [8.005, 10.043, 12.409], [1.7, 1.444, 17.941], [2.163, 7.788, 11.948], [5.625, 6.76, 15.617], [8.157, 1.946, 16.084], [5.228, 5.038, 14.17], [6.857, 8.423, 17.64], [7.2, 5.106, 17.789], [1.94, 4.394, 17.883], [1.697, 5.17, 11.45], [8.215, 8.218, 16.42]]}, "structure_after_r2SCAN": {"cell_angstrom": [10.5, 10.5, 29.0], "elements": "O O O O O Si Si Si Si O Si Si O O O O O O O O Si Si O O Si Si O O O O Si O O Si Si O O Si O O Si Si Si Si O Si O O O O O O Si Si O O O Si O O O O O Si O O O O O Si O O Hf O Hf Hf Hf Hf O O O O O O O O O O O Hf O O O O O O O O O O O O O O Hf Hf Hf O O O O O Hf Hf Hf O O O O O Hf Hf Hf Hf Hf Hf O Hf O Hf Hf O O O O O Hf Hf O O Hf O O O O Sm Al O Sm Sm O O Sm O O O O Sm Sm O O O O Al", "tags": "01101001111001001110010101100011110000111111101110000111000000000011100122111121112121122122212112121221121221212121121212212222112211112122211211111111111111111111", "positions_angstrom": [[1.5, 6.109, 8.612], [1.34, 10.156, 11.545], [10.05, 8.635, 13.326], [9.453, 1.032, 5.285], [8.649, 0.421, 13.624], [4.208, 8.184, 6.29], [9.647, 2.476, 6.08], [8.14, 4.173, 11.683], [1.857, 8.803, 10.725], [3.281, 9.338, 10.085], [8.25, 4.724, 9.414], [3.072, 6.487, 8.478], [7.533, 4.379, 7.981], [3.639, 5.84, 16.496], [8.498, 3.562, 5.666], [2.8, 2.696, 7.604], [2.051, 1.495, 9.764], [0.621, 2.319, 11.83], [7.045, 3.333, 12.493], [9.347, 2.106, 7.643], [7.524, 4.675, 6.395], [2.618, 7.047, 16.155], [7.769, 8.031, 7.724], [0.459, -0.222, 15.624], [6.704, 9.218, 7.753], [0.141, 6.837, 8.934], [9.493, 4.537, 12.404], [3.265, 4.152, 5.52], [8.193, 6.123, 6.01], [9.105, 8.671, 5.484], [1.7, 1.295, 11.319], [2.736, 0.664, 15.022], [8.936, 0.53, 9.814], [4.428, 0.547, 12.456], [9.963, 10.041, 5.796], [0.976, 9.902, 5.277], [5.645, 8.907, 6.568], [2.952, 1.328, 8.468], [3.15, 1.462, 12.085], [5.369, 0.302, 11.095], [8.611, 4.485, 16.362], [2.937, 6.162, 11.515], [8.592, 9.238, 13.53], [1.472, 1.003, 15.945], [9.543, 5.725, 9.377], [2.338, 2.895, 6.047], [4.018, 9.625, 13.054], [3.569, 6.543, 10.03], [7.417, 5.342, 10.718], [3.351, 7.867, 7.643], [0.69, 3.065, 5.915], [9.98, 10.101, 7.418], [4.397, 5.188, 6.158], [4.712, 10.04, 9.759], [5.856, 9.101, 9.159], [6.222, 2.33, 16.081], [5.934, 4.643, 5.955], [2.359, 10.478, 5.892], [3.961, 5.355, 7.726], [3.424, 9.337, 5.47], [2.252, 0.192, 7.524], [2.692, 1.472, 5.297], [4.458, 0.77, 8.732], [8.807, 7.499, 6.617], [10.143, 7.243, 7.48], [4.354, 6.725, 5.543], [0.659, 8.149, 9.829], [9.683, 1.04, 17.644], [8.517, 3.31, 10.257], [9.003, 0.622, 8.2], [7.481, 0.161, 7.77], [1.387, 6.208, 15.582], [4.225, 4.288, 22.995], [5.375, 2.536, 23.42], [5.791, 9.489, 17.941], [5.81, 2.593, 18.124], [8.383, 7.727, 19.274], [0.445, 2.663, 18.122], [10.625, 2.546, 23.424], [4.882, 4.439, 18.26], [2.418, 6.046, 19.713], [4.324, 2.438, 19.577], [2.933, 2.544, 23.37], [5.58, 9.875, 15.803], [5.696, 4.288, 21.606], [7.1, 0.667, 17.857], [9.445, 7.952, 17.459], [5.695, 7.789, 21.603], [10.622, 9.545, 23.418], [4.679, 1.231, 15.452], [8.18, 9.544, 23.369], [8.222, 7.793, 21.412], [5.696, 0.791, 21.601], [4.493, 0.998, 17.556], [2.931, 9.541, 23.366], [1.858, 9.547, 19.712], [4.12, 5.834, 12.583], [2.975, 0.796, 21.411], [9.724, 4.215, 17.556], [2.973, 7.795, 21.406], [9.468, 9.568, 19.555], [5.372, 9.54, 23.416], [5.37, 6.038, 23.418], [4.746, 7.55, 18.171], [8.501, 4.546, 19.361], [1.561, 9.546, 21.893], [3.164, 0.819, 19.249], [8.224, 4.292, 21.414], [10.621, 6.042, 23.42], [7.04, 6.05, 19.729], [8.179, 6.046, 23.369], [5.371, 1.37, 13.488], [6.814, 2.54, 21.894], [8.49, 0.832, 19.337], [1.564, 2.546, 21.895], [2.173, 7.95, 17.473], [9.579, 2.652, 19.618], [8.225, 0.795, 21.413], [6.949, 9.355, 19.661], [8.182, 2.544, 23.37], [5.631, 6.014, 17.162], [4.223, 7.789, 22.992], [9.474, 7.793, 22.997], [3.142, 4.19, 19.287], [6.81, 6.04, 21.894], [9.477, 4.292, 22.998], [2.929, 6.045, 23.362], [4.228, 0.79, 22.994], [3.284, 8.041, 15.067], [2.14, 4.276, 15.575], [6.812, 9.541, 21.894], [0.445, 7.795, 21.607], [7.064, 2.593, 19.681], [1.783, 2.507, 19.747], [1.521, 4.066, 13.814], [4.333, 9.681, 19.337], [9.477, 0.795, 22.998], [3.13, 7.907, 19.296], [0.447, 0.799, 21.607], [2.974, 4.29, 21.409], [1.559, 6.044, 21.89], [7.944, 8.657, 14.949], [0.875, 2.493, 15.937], [0.445, 4.294, 21.605], [8.602, 3.253, 15.379], [7.663, 0.936, 11.579], [0.677, 4.043, 12.326], [8.696, 5.908, 15.675], [1.657, 9.139, 13.863], [5.548, 8.295, 14.13], [3.903, 3.257, 15.201], [9.584, 6.136, 19.548], [0.428, 9.448, 17.873], [7.31, 9.127, 12.507], [1.84, 0.906, 17.593], [2.241, 7.702, 11.892], [5.876, 6.127, 15.149], [8.274, 1.175, 15.746], [5.298, 4.33, 13.766], [7.005, 7.687, 17.352], [7.289, 4.524, 17.449], [1.999, 3.965, 17.699], [1.749, 5.108, 11.382], [8.385, 7.507, 16.178]]}, "notes_on_the_results": {"known_limit": "Where our DFT code holds a lanthanide's 4f shell in the core, it uses pslibrary's PAW files with an added f projector. That projector was set by agreement with VASP, so a repeat in VASP isn't wholly independent. "}, "run_times": ["melt and quench of 2 cells with the learned potential PET-MAD, 64 runs (164 atoms): 2,030 to 4,439 s each on 4 vCPUs (AMD EPYC, Intel Xeon).", "r²SCAN relaxation in our DFT code, 128 runs (164 atoms): 111 to 1,265 s each on 16 vCPUs (AMD EPYC, Intel Xeon).", "HSE06 single point in our DFT code, 4 runs (164 atoms): 467 to 897 s each on 16 vCPUs (AMD EPYC, Intel Xeon)."]}